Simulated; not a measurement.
{"formula": "La2Ir4Sn3Ge", "space_group": "P-4m2", "property": "optical response and colour of a metal", "method": {"name": "r²SCAN", "program": "dft", "known_error": "In our tests on 21 metals, its reflectance near 633 nm missed the measured one by 4 percentage points in the median, but by 19 to 28 in copper, TiN and AuAl₂, and in an earlier test by 38 in VN."}, "notes": ["The spectrum is that of independent particles, without local fields or spin–orbit coupling. The free electrons' damping isn't calculated, but taken as 0.1 eV. The transitions between bands are smeared by 0.1 eV, and their lifetimes, which would smooth peaks and dips, are left out.", "A reflectance is a flat surface's at normal incidence, and the colour is that of its mirror reflection in daylight. They and ε are means over polarisations. The film is free-standing and has that mean ε, and the sunlight is AM1.5G. The sphere is far smaller than the wavelength, and a value for a range is a mean over photon energy.", "r²SCAN misplaces the f levels of La, so the transitions from or to them are unreliable.", "The lowest plasmon is taken as the first energy at which ε₁ rises through zero with an ε₂ under 2, or under 5 if that zero is sharp. The strongest peak of energy loss can lie far higher. Over 8 eV ε₁ often grazes zero, so the plasmon can be many eV wide, and another zero could have counted. Its energy hasn't been tested against measurement."], "values": {"unscreened_plasma_energy_of_free_electrons_eV": 3.48, "least_unscreened_plasma_energy_over_polarisations_eV": 1.86, "polarisation_of_plasmon_and_onset": "across c", "lowest_plasmon_eV": 14.65, "interband_onset_eV": null, "reflectance_percent": {"450 nm": 45, "550 nm": 45, "633 nm": 52, "650 nm": 53}, "permittivity_at_633_nm": {"ε1": -1.2, "ε2": 17}, "interband_ε2": {"0.5 eV": 39, "0.75 eV": 35, "1 eV": 42, "1.25 eV": 29, "1.5 eV": 22, "2 eV": 16, "3 eV": 12, "5 eV": 8.8}, "plasmonic_quality_−ε1/ε2_at_633_nm": 0.07, "colour_CIELAB": {"L*": 74, "a*": 4, "b*": 2, "C*": 4}, "sunlight_absorbed_by_an_opaque_piece_percent": 45, "daylight_through_a_10_nm_film_percent": 31, "width_of_hyperbolic_range_eV": 0.0, "absorption_of_a_small_sphere_in_water_um2_per_um3": {"400 to 700 nm": 18, "700 to 1350 nm": 5.8}, "mean_interband_ε2_from_800_to_2500_nm": 34}, "structure": {"cell": {"a": 4.461, "c": 10.665}, "sites": [["La", "2g", 0, 0.5, 0.2575], ["Ir", "1a", 0, 0, 0], ["Ir", "1b", 0.5, 0.5, 0], ["Ir", "2g", 0, 0.5, 0.623], ["Sn", "1c", 0.5, 0.5, 0.5], ["Sn", "2g", 0, 0.5, 0.8672], ["Ge", "1d", 0, 0, 0.5]], "relaxed_in": "r²SCAN", "starting_structure": "a calculated one from the Alexandria database"}, "ground_state": {"method": "r²SCAN", "program": "dft", "energy_above_hull_meV_per_atom": 50, "magnetic_order": "none"}, "notes_on_the_results": {"notes": ["The free electrons' plasma energy is 3.48 eV (4.1 across c and 1.9 along c). The plasmon is given for light polarised across c, where the crystal conducts best. That polarisation's ε₁ first rises through zero at 0.82 eV, but with an ε₂ of 31 that is too damped to count as a plasmon. The lowest zero that is sharp, or has little loss, is the plasmon at 14.65 eV.", "Up to 8 eV, the mean ε₂ of the transitions between bands has a local peak of 46 at 0.9 eV. For light polarised across c, the ε₂ of the transitions between bands is already over 1 at 0.3 eV, the lowest energy that is looked at, so no onset is given. A clear window, in which it stays under 1 just above the plasmon, is looked for only where the plasmon lies under 5 eV.", "At 633 nm, depending on the polarisation, it reflects 53% across c and 49% along c, a contrast of 4 points.", "The absorption of a small sphere of it in water has no strong, clear peak between 0.5 and 5 eV, but rises to 49 μm² per μm³ by 5 eV. The sphere's plasmon needs ε₁ near −3.5 and a small ε₂.", "From 4.75 eV to 7.02 eV, ε₁ is negative for one polarisation and positive for another, and that is the widest of several such stretches. But to count as hyperbolic it has to be larger in size than ε₂ in both, and no such range is 0.05 eV wide. Within that stretch it comes nearest at 6.13 eV, where ε is 1.2 + 7.5i across c and −0.99 + 6.3i along c."]}, "run_times": {"this_property": ["r²SCAN single point with independent-particle optics (10 atoms, 294 k-points, 147-point k-mesh for the optics, 181 bands, k·p interpolation between the k-points): 1.9 min on 4 vCPUs (AMD EPYC)."]}}